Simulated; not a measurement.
{"material": "amorphous SiO₂/largely crystalline HfO₂ with an oxide layer of 75% Ba and 25% Ga", "family": "dipole layers between amorphous silica and largely crystalline hafnia", "design": {"dopant": "Ba", "codopant": "Ga", "share": 25}, "added_cations_1e14_per_cm2": {"Ba": 5.44, "Ga": 1.81}, "method": "Learned potentials made this structure. NEP89 quenched the two films, and PET-MAD relaxed them, and then, with every mass set to 25 u, melted the middle of the stack at 5000 K, held it at 3200 K for 4.5 ps, cooled it to 1400 K in 9 ps and then to 100 K, and relaxed it. r²SCAN at 500 eV (PAW, Γ point, dipole correction) then relaxed it for up to 12 steps, towards 0.12 eV/Å. Atoms tagged 0 stayed where the potentials put them, and those tagged 2 moved as one body. The undoped stacks' and crystalline oxides' values were calculated beforehand in the DFT code, with the same PAW files. A threshold shift is the vacuum step of a blank, which is the same stack with a layer of HfO₂, less this stack's.", "check_against_measurements": "This method missed its check: for six elements, differences between mean shifts were 0.32 V off, where 0.25 was allowed and predicting no change gives 0.44. That supports a large change's direction, and not its size. The other quantities are unchecked. No measured shift was compared for Ba. No measured shift was compared for Ga.", "limits": "There is no silicon channel, gate metal or fixed charge, and the layer was put at the interface by hand. The potentials have no explicit long-range electrostatics. PET-MAD's energies favour large dipoles more than r²SCAN's do, so it probably exaggerates differences between layers. The slab's free faces can set its gap. The melt's height is fixed by an assumed volume for each oxide, which the added thickness mostly repeats.", "note": "This is one small glass. Its step scatters from glass to glass by 0.6 to 1.2 V, depending on the layer, so only the mean of many is a prediction. A state's shares are as the DFT code divides it among the atoms, and another division would give other shares.", "zero_of_the_shifts": "The blank only adds HfO₂ to HfO₂, which should shift nothing, yet its vacuum step lies 0.26 ± 0.05 V from that of the stack with no layer, for an unknown cause. So the zero of these shifts is unsure by about that much, and those from the blank were mostly more negative than the measured ones.", "threshold_shift_of_all_cells_V": {"mean": -0.986, "standard_error": 0.088, "cells": 128, "mean_from_the_stack_with_no_layer": -0.721}, "r2SCAN": {"vacuum_step_hafnia_less_silica_eV": -0.591, "slab_gap_eV": 3.698, "highest_filled_state_shares": {"O": 0.91, "Si": 0.0, "Hf": 0.01, "Ga": 0.03, "Ba": 0.05}, "lowest_empty_state_shares": {"O": 0.63, "Si": 0.13, "Hf": 0.03, "Ga": 0.03, "Ba": 0.17}, "threshold_shift_V": -1.086, "largest_force_left_eV_per_angstrom": 0.096, "dopants": {"Ba": {"effective_coordination_number": 5.79, "oxygen_bond_angstrom": 2.722, "share_of_its_oxygens_on_Si": 0.69, "share_of_its_oxygens_on_Hf": 0.34}, "Ga": {"effective_coordination_number": 3.93, "oxygen_bond_angstrom": 1.839, "share_of_its_oxygens_on_Si": 0.38, "share_of_its_oxygens_on_Hf": 0.5}}, "Si_O_Si_bridges": 40, "oxygens_on_one_Si": 16, "O_O_bonds": 0}, "structure_from_the_learned_potentials": {"cell_angstrom": [10.5, 10.5, 29.0], "elements": "O O O O Si O O Si Si Si O O Si O O O O Si Si O O O O O Si Si O Si O O O O O Si Si Si O Si Si Si Si O O O O O O Si O O O O O O O O O O Si Si Si O O Si O O Si O O O Si O O O Hf O O Hf O O O Hf O O Hf O Hf Hf O O O O Hf Hf Hf O O O Hf Hf O O O O O O O Hf Hf Hf Hf O O Hf Hf O O O O Hf O O Hf Hf O Hf O Hf O O O Hf O O O O O O Hf O O O O O Ga Ba Ba O O Ba O Ga O O Ba Ba O Ba O O O", "tags": "01001011111001110110111010011010100000000111001001101010000100000110111021211212122221222112111221122222221111111222111112112112121212122222121111111111111111111", "positions_angstrom": [[6.782, 2.084, 7.25], [8.891, 8.475, 10.454], [2.41, 1.189, 8.048], [6.141, 0.869, 5.011], [1.281, 6.811, 12.559], [6.708, 7.78, 6.279], [5.457, 7.363, 11.85], [0.334, 10.23, 16.497], [0.424, 5.33, 11.013], [4.18, 3.217, 16.864], [2.898, 3.462, 11.966], [4.824, 8.987, 5.132], [7.979, 6.825, 6.697], [5.14, 2.145, 11.714], [4.732, 6.154, 9.562], [1.726, 6.315, 11.004], [10.348, 5.186, 7.932], [2.519, 0.457, 9.509], [8.598, 7.129, 9.634], [9.706, 1.882, 7.653], [1.76, 1.374, 10.629], [8.197, 3.295, 15.266], [9.636, 5.983, 10.268], [5.014, 4.557, 7.448], [5.319, 0.732, 10.887], [10.426, 5.354, 6.317], [1.465, 5.712, 5.865], [1.461, 2.666, 11.605], [2.031, 9.447, 9.158], [2.702, 5.34, 8.143], [0.567, 3.75, 10.681], [10.083, 3.88, 5.76], [0.745, 2.257, 12.959], [9.359, 0.531, 8.487], [7.016, 2.098, 5.638], [4.957, 0.007, 5.739], [5.346, 5.989, 5.189], [6.513, 0.741, 8.107], [1.21, 9.049, 7.771], [5.143, 7.518, 5.799], [9.977, 2.309, 6.106], [7.217, 6.307, 10.088], [9.74, 10.259, 12.377], [0.3, 5.447, 12.692], [9.336, 6.486, 5.822], [7.905, 10.429, 8.126], [3.934, 0.195, 10.271], [2.366, 6.455, 7.016], [0.948, 1.643, 5.772], [1.803, 0.45, 16.446], [6.169, 1.225, 9.593], [7.331, 5.355, 6.886], [0.236, 8.022, 12.334], [8.602, 1.874, 5.298], [4.107, 3.577, 9.687], [1.222, 7.476, 7.561], [6.362, 3.542, 5.237], [3.753, 7.246, 6.662], [2.174, 0.802, 6.452], [5.74, 6.217, 10.818], [5.979, 4.816, 6.167], [10.334, 9.829, 8.046], [5.356, 10.391, 7.336], [4.13, 4.898, 8.764], [1.809, 9.721, 6.423], [2.381, 7.228, 13.581], [4.372, 3.508, 11.29], [3.577, 0.885, 5.631], [9.233, 1.217, 9.926], [5.388, 4.768, 11.647], [9.313, 8.779, 12.036], [8.545, 7.534, 8.017], [7.67, 5.676, 22.163], [0.848, 4.402, 18.158], [2.418, 6.796, 22.46], [2.583, 1.747, 20.297], [9.382, 5.611, 16.429], [9.42, 1.544, 22.461], [9.541, 0.777, 16.646], [7.668, 8.203, 21.971], [5.9, 4.487, 19.999], [4.168, 4.212, 23.56], [4.16, 2.955, 21.976], [5.918, 8.168, 23.922], [2.418, 1.547, 22.461], [7.784, 6.944, 18.352], [5.92, 6.794, 22.454], [4.167, 9.461, 23.557], [2.421, 5.362, 23.989], [9.456, 4.257, 19.918], [2.221, 9.537, 19.982], [0.665, 8.202, 21.973], [7.839, 8.324, 19.816], [2.48, 0.494, 18.498], [4.257, 3.066, 19.879], [5.921, 5.36, 23.983], [0.666, 2.953, 21.978], [7.626, 4.444, 18.145], [7.415, 1.744, 16.229], [5.919, 1.544, 22.459], [9.419, 2.917, 23.931], [2.416, 8.169, 23.929], [5.918, 0.108, 23.986], [2.419, 0.11, 23.987], [4.168, 0.43, 22.167], [7.668, 2.952, 21.975], [5.696, 8.307, 14.483], [9.55, 5.687, 18.464], [7.599, 3.148, 19.82], [0.703, 3.127, 19.855], [4.011, 8.396, 19.774], [4.08, 6.927, 18.33], [7.746, 9.666, 18.39], [0.668, 9.458, 23.558], [7.669, 9.457, 23.556], [9.419, 0.107, 23.988], [7.334, 0.475, 14.843], [0.644, 1.605, 18.626], [5.913, 7.447, 20.132], [9.287, 0.507, 18.786], [9.454, 6.995, 20.265], [7.669, 0.428, 22.169], [2.42, 5.693, 18.711], [5.967, 5.862, 18.465], [9.418, 8.166, 23.926], [0.614, 8.364, 19.832], [2.51, 4.3, 20.108], [7.67, 4.21, 23.556], [5.888, 1.922, 20.327], [9.418, 5.36, 23.985], [5.623, 2.696, 16.366], [0.669, 4.209, 23.562], [6.239, 5.807, 16.377], [5.917, 2.92, 23.927], [3.162, 3.769, 15.78], [0.669, 0.426, 22.168], [0.671, 5.674, 22.169], [2.417, 2.919, 23.933], [9.42, 6.793, 22.456], [4.16, 8.204, 21.973], [9.306, 1.812, 20.382], [4.168, 5.678, 22.168], [7.801, 1.849, 18.282], [0.763, 6.909, 18.367], [7.754, 4.79, 16.25], [7.93, 8.481, 15.761], [8.337, 1.62, 12.597], [3.673, 2.115, 18.01], [6.118, 10.247, 11.839], [4.516, 6.142, 14.397], [0.358, 9.593, 18.051], [6.284, 8.699, 12.859], [8.091, 8.226, 12.933], [4.277, 4.436, 18.048], [1.616, 10.051, 13.498], [0.617, 3.569, 15.441], [2.401, 7.011, 20.31], [8.666, 3.764, 9.031], [0.066, 9.228, 15.308], [4.198, 9.88, 18.55], [9.501, 9.549, 20.244]]}, "structure_after_r2SCAN": {"cell_angstrom": [10.5, 10.5, 29.0], "elements": "O O O O Si O O Si Si Si O O Si O O O O Si Si O O O O O Si Si O Si O O O O O Si Si Si O Si Si Si Si O O O O O O Si O O O O O O O O O O Si Si Si O O Si O O Si O O O Si O O O Hf O O Hf O O O Hf O O Hf O Hf Hf O O O O Hf Hf Hf O O O Hf Hf O O O O O O O Hf Hf Hf Hf O O Hf Hf O O O O Hf O O Hf Hf O Hf O Hf O O O Hf O O O O O O Hf O O O O O Ga Ba Ba O O Ba O Ga O O Ba Ba O Ba O O O", "tags": "01001011111001110110111010011010100000000111001001101010000100000110111021211212122221222112111221122222221111111222111112112112121212122222121111111111111111111", "positions_angstrom": [[6.782, 2.084, 7.25], [8.932, 8.471, 10.437], [2.41, 1.189, 8.048], [6.141, 0.869, 5.011], [1.271, 6.816, 12.585], [6.708, 7.78, 6.279], [5.516, 7.418, 11.796], [0.511, 10.786, 16.293], [0.446, 5.347, 11.007], [4.392, 3.788, 16.649], [2.904, 3.528, 11.952], [4.824, 8.987, 5.132], [7.979, 6.825, 6.697], [5.13, 2.184, 11.71], [4.733, 6.17, 9.54], [1.732, 6.349, 11.019], [10.348, 5.186, 7.932], [2.546, 0.462, 9.504], [8.623, 7.125, 9.632], [9.706, 1.882, 7.653], [1.808, 1.403, 10.618], [8.409, 3.782, 15.095], [9.649, 5.973, 10.262], [5.014, 4.557, 7.448], [5.348, 0.806, 10.846], [10.426, 5.354, 6.317], [1.465, 5.712, 5.865], [1.495, 2.702, 11.581], [2.042, 9.454, 9.155], [2.702, 5.34, 8.143], [0.596, 3.77, 10.654], [10.083, 3.88, 5.76], [0.784, 2.279, 12.926], [9.359, 0.531, 8.487], [7.016, 2.098, 5.638], [4.957, 0.007, 5.739], [5.346, 5.989, 5.189], [6.513, 0.741, 8.107], [1.21, 9.049, 7.771], [5.143, 7.518, 5.799], [9.977, 2.309, 6.106], [7.236, 6.305, 10.061], [9.839, 10.301, 12.273], [0.304, 5.442, 12.682], [9.336, 6.486, 5.822], [7.905, 10.429, 8.126], [3.973, 0.205, 10.249], [2.366, 6.455, 7.016], [0.948, 1.643, 5.772], [1.983, 0.994, 16.188], [6.154, 1.332, 9.544], [7.331, 5.355, 6.886], [0.223, 8.018, 12.376], [8.602, 1.874, 5.298], [4.12, 3.586, 9.689], [1.222, 7.476, 7.561], [6.362, 3.542, 5.237], [3.753, 7.246, 6.662], [2.174, 0.802, 6.452], [5.759, 6.245, 10.782], [5.979, 4.816, 6.167], [10.334, 9.829, 8.046], [5.356, 10.391, 7.336], [4.13, 4.898, 8.764], [1.809, 9.721, 6.423], [2.36, 7.221, 13.62], [4.38, 3.555, 11.295], [3.577, 0.885, 5.631], [9.239, 1.242, 9.911], [5.404, 4.81, 11.623], [9.352, 8.826, 12.008], [8.545, 7.534, 8.017], [7.92, 6.375, 21.925], [1.113, 5.048, 17.928], [2.668, 7.494, 22.222], [2.797, 2.413, 20.059], [9.63, 6.139, 16.202], [9.67, 2.243, 22.223], [9.766, 1.385, 16.412], [7.918, 8.902, 21.733], [6.124, 5.15, 19.761], [4.418, 4.911, 23.322], [4.41, 3.654, 21.738], [6.169, 8.867, 23.684], [2.668, 2.246, 22.223], [8.03, 7.579, 18.118], [6.171, 7.493, 22.216], [4.418, 10.16, 23.319], [2.671, 6.06, 23.751], [9.708, 4.924, 19.664], [2.464, 10.203, 19.755], [0.916, 8.901, 21.735], [8.084, 8.973, 19.58], [2.687, 1.102, 18.251], [4.492, 3.718, 19.648], [6.172, 6.059, 23.745], [0.917, 3.652, 21.74], [7.848, 5.065, 17.927], [7.593, 2.272, 16.065], [6.17, 2.243, 22.221], [9.67, 3.616, 23.693], [2.666, 8.868, 23.691], [6.169, 0.807, 23.748], [2.67, 0.809, 23.749], [4.418, 1.128, 21.929], [7.918, 3.651, 21.737], [5.608, 8.713, 14.354], [9.816, 6.33, 18.202], [7.846, 3.808, 19.591], [0.962, 3.784, 19.611], [4.255, 9.04, 19.52], [4.334, 7.552, 18.086], [7.987, 10.315, 18.158], [0.919, 10.156, 23.32], [7.92, 10.156, 23.318], [9.67, 0.806, 23.75], [7.472, 0.93, 14.745], [0.878, 2.289, 18.336], [6.157, 8.115, 19.891], [9.531, 1.16, 18.581], [9.703, 7.666, 20.025], [7.92, 1.126, 21.931], [2.664, 6.351, 18.473], [6.216, 6.487, 18.217], [9.668, 8.864, 23.688], [0.853, 9.019, 19.611], [2.77, 4.975, 19.877], [7.921, 4.909, 23.318], [6.13, 2.586, 20.089], [9.668, 6.058, 23.747], [5.834, 3.276, 16.153], [0.92, 4.908, 23.324], [6.513, 6.378, 16.143], [6.168, 3.619, 23.689], [3.365, 4.271, 15.546], [0.92, 1.125, 21.93], [0.921, 6.373, 21.931], [2.668, 3.618, 23.695], [9.671, 7.492, 22.218], [4.41, 8.903, 21.735], [9.579, 2.491, 20.143], [4.418, 6.377, 21.93], [8.043, 2.482, 18.082], [1.01, 7.565, 18.136], [8.009, 5.323, 16.024], [7.933, 8.978, 15.632], [8.505, 1.731, 12.515], [3.892, 2.717, 17.803], [6.245, 10.332, 11.7], [4.655, 6.398, 14.298], [0.592, 10.244, 17.872], [6.313, 8.827, 12.746], [8.105, 8.343, 12.912], [4.512, 5.045, 17.782], [1.74, 10.097, 13.367], [0.802, 3.805, 15.377], [2.653, 7.686, 20.064], [8.652, 3.754, 9.048], [0.173, 9.687, 15.218], [4.402, 10.488, 18.247], [9.736, 10.22, 20.032]]}, "run_times": ["melt and quench of 2 cells with the learned potential PET-MAD, 64 runs (161 atoms): 2,061 to 5,702 s each on 4 vCPUs (AMD EPYC, Intel Xeon).", "r²SCAN relaxation, 128 runs (161 atoms): 118 to 1,322 s each on 16 vCPUs (AMD EPYC, Intel Xeon).", "HSE06 single point, 4 runs (161 atoms): 533 to 965 s each on 16 vCPUs (AMD EPYC, Intel Xeon)."]}